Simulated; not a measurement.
{"formula": "YCr6Ge6", "space_group": "Amm2", "property": "surface energy and work function", "of": {"face": "(1 0 0)", "terminations": ["2 Ge, with Ge at 1.26 Å beneath it as cut", "Ge, with 3 Cr at 0.79 Å beneath it as cut"]}, "method": {"name": "r²SCAN on a slab", "program": "dft", "known_error": "In our r²SCAN tests on four faces of Fe and Ni, work functions were 0.25 to 1.0 eV too low, and Fe's mean surface energy matched measurement; other magnets' are untested."}, "notes": ["The slab was started in the crystal's magnetic order, and no other was tried at the face.", "The surface stress is rough: in our test on one face of a metal, it went from 0.8 to 1.9 N/m with the mesh and the thickness.", "The moments are sizes, for each element's outermost atoms, however deep those lie. Each is within a sphere whose radius is about 0.4 of its atom's shortest bond, so a change in that bond at the face changes the value by that alone.", "The cut breaks 24.2 Cr–Ge (2.57 to 2.59 Å) and 4.0 Ge–Ge (2.53 Å) bonds per nm², for the two new faces together.", "The slab's two sides differ, so its energy and stress are their means, and any pair of numbers is in the order of the terminations.", "The slab is bare and stoichiometric. A learned potential (PET-OMat) chose its cut and starting positions, from which r²SCAN relaxed it, with its middle held. A reconstruction may have been missed, and no other thickness was tried.", "The remaining notes are on the crystal's structure and ground state.", "r²SCAN can give a metal moments that are too large, or that the real one lacks, and can choose the wrong order.", "r²SCAN's large moments on Cr made several metals' volumes over 5% too large in our tests."], "caution": "The crystal's structure or ground state is in some doubt; see the notes after the results.", "values": {"mean_surface_energy_J_per_m2": 1.37, "work_function_eV": [5.0, 4.95], "mean_tensile_surface_stress_averaged_over_directions_N_per_m": 1.4, "outer_atoms_move_out_from_slab_middle_A": [{"Ge": 0.12}, {"Ge": -0.03}], "moment_within_spheres_of_topmost_atoms_μB": [{"Cr": 2.87}, {"Cr": 3.29}], "their_moment_within_spheres_in_the_crystal_μB": [{"Cr": 2.79}, {"Cr": 2.79}]}, "structure": {"cell": {"a": 8.286, "b": 9.376, "c": 5.295}, "sites": [["Y", "2a", 0, 0, 0], ["Cr", "4c", 0.253, 0, 0.4798], ["Cr", "8f", 0.2508, 0.2437, 0.2621], ["Ge", "4c", 0.3473, 0, 0.9801], ["Ge", "4d", 0, 0.1619, 0.5073], ["Ge", "4e", 0.5, 0.1647, 0.5145]], "relaxed_in": "r²SCAN", "starting_structure": "a calculated one from the Materials Project", "slab": {"atoms": 52, "thickness_A": 16.6, "surface_cell": {"a": 5.29, "b": 9.38, "gamma": 90.0}}}, "ground_state": {"method": "r²SCAN", "program": "dft", "energy_above_hull_meV_per_atom": 0, "magnetic_order": "antiferromagnetic"}, "notes_on_the_results": {"notes": ["Another cut of this face gives 1.53 J/m².", "The remaining notes are on the crystal's structure and ground state.", "The crystal's relaxation began in space group P6/mmm with 13 atoms in the primitive cell, and didn't keep that symmetry.", "A non-collinear magnetic order, of which none was calculated, is likely to be lower."]}, "run_times": {"this_property": ["The learned potential PET-OMat, first guess at the structure, which DFT may not use (26 atoms): 10 s on 4 vCPUs (AMD EPYC).", "The learned potential PET-OMat, screening and relaxations of candidate slabs, 3 runs (at most 96 atoms): from 39 s (1 face) to 2.5 min (7 faces) on 16 vCPUs, summing to 4.3 min.", "r²SCAN relaxation in a fixed cell, 4 runs (spin-polarised, cell with vacuum): from 2.9 min (52 atoms, 28 k-points, 7 steps) to 6.2 min (52 atoms, 28 k-points, 8 steps) on 16 vCPUs (AMD EPYC), summing to 18 min.", "r²SCAN single point, 7 runs (spin-polarised): from 1.8 min (26 atoms, 539 k-points) to 6.5 min (78 atoms, 42 k-points, cell with vacuum) on 16 vCPUs (AMD EPYC), summing to 25 min.", "Together these used 13 vCPU-hours.", "These runs were for 4 cuts of its faces together."]}}